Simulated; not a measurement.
{"formula": "Sr2Cu2O5", "space_group": "Pbam", "property": "plasma frequency and Fermi velocity", "method": {"name": "r²SCAN", "program": "The DFT code and BoltzTraP2 26.3.1", "known_error": "In our tests on 28 metals, its plasma frequencies missed the measured ones by 13% in the median and were mostly too high, most of all in the magnets Fe and FeSn, at 1.7 and 2.6 times the measured."}, "notes": ["BoltzTraP2 interpolated the bands from 414 irreducible k-points. The sums over the Fermi surface are at 300 K, without spin–orbit coupling. The plasma frequency is Drude's, unscreened. All electrons are taken to have one mean free path λ, which isn't calculated. Correlations that make electrons heavier are left out."], "caution": "Some of these results are doubtful; see the notes after them.", "values": {"plasma_frequency_eV": 1.48, "rms_fermi_velocity_1e5_m_per_s": 2.18, "resistivity_times_mean_free_path_1e-16_ohm_m2": 56.6, "lowest_plasma_frequency_eV": 0.81, "highest_plasma_frequency_eV": 2.18, "resistivity_times_mean_free_path_along_best_axis_1e-16_ohm_m2": 30.8, "resistivity_times_mean_free_path_along_worst_axis_1e-16_ohm_m2": 125}, "structure": {"cell": {"a": 5.481, "b": 10.898, "c": 3.695}, "sites": [["Sr", "4g", 0.2169, 0.1348, 0], ["Cu", "4h", 0.2437, 0.3782, 0.5], ["O", "2b", 0, 0, 0.5], ["O", "4g", 0.2023, 0.4027, 0], ["O", "4h", 0.0104, 0.7321, 0.5]], "relaxed_in": "r²SCAN", "starting_structure": "a calculated one from the Materials Project"}, "ground_state": {"method": "r²SCAN", "program": "dft", "energy_above_hull_meV_per_atom": 55, "magnetic_order": "none"}, "notes_on_the_results": {"notes": ["The plasma frequency is 2.18 eV along c, 1.07 along a and 0.81 along b, with a root mean square of 1.48.", "The resistivity times λ is 30.8 × 10⁻¹⁶ Ω m² along c, 80.0 along a and 125 along b, with a harmonic mean of 56.6.", "In this method it has few carriers, whose number rests on a slight overlap of the bands, so these figures are only rough.", "The remaining notes are on the crystal's structure and ground state.", "Learned potentials relaxed some other structures of this formula and put them higher, and DFT didn't calculate them, so one may still be lower.", "By the formula's charges, there are holes on its Cu or its anions, which r²SCAN may spread too far. So the real crystal may have moments or a gap, as most other salts with such holes do in our calculations."]}, "run_times": {"this_property": ["r²SCAN single point with band energies, 5 runs (18 atoms, 216 k-points): from 12 s (bands at 70 k-points) to 47 s (bands at 414 k-points) on 16 vCPUs (AMD EPYC), summing to 2.3 min.", "BoltzTraP2, band interpolation and Boltzmann transport, 3 runs (18 atoms): from 3 s (10 bands, 70 irreducible k-points) to 5 s (10 bands, 414 irreducible k-points) on 4 vCPUs (Intel Xeon), summing to 13 s.", "Together these used 38 vCPU-minutes."]}}